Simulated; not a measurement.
{"formula": "Ba2GdInSe5", "space_group": "Cmc2_1", "property": "electric field gradients and quadrupole couplings", "method": {"name": "r²SCAN+rVV10", "program": "dft", "known_error": "In our tests on 74 crystals, none a known magnet or with a U, 83 quadrupole couplings lay typically 10% from the measured ones, but small ones can be far off, and in four salts with nearly degenerate d orbitals Fe's Mössbauer splittings were mostly 1.6 to 3 times too large."}, "notes": ["The gradients are for atoms at rest. Vzz is the tensor's principal value of largest size. A coupling is the size of eQVzz/h, for the isotope's tabulated quadrupole moment Q (Stone, IAEA, INDC(NDS)-0833, 2021). A site's number counts its element's sites in the structure's order.", "Spin–orbit coupling is left out, which can move the gradients at and beside Gd and In. In our tests it moved some heavy elements' by next to nothing, and Bi's in Bi₂Se₃ by over half.", "The gradient at Gd is less sure than the known error says: in our tests on three metals, Gd's was 0.4 to 1.6 times the measured one.", "The gradients are those of the magnetic state, whose order, uneven filling of the orbitals or slight distortion can give a site a gradient or an asymmetry that the structure's symmetry forbids. Where it makes a site's atoms differ, the largest is given. An NQR line leaves out the hyperfine field of that order, which would split it.", "The remaining notes are on the crystal's structure and ground state.", "The gap in r²SCAN+rVV10 is typically 20 to 30% too narrow, by our tests.", "r²SCAN+rVV10 can choose the wrong magnetic order, or give one to a crystal that really has none."], "caution": "Some of these results are doubtful; see the notes after them.", "structure": {"cell": {"a": 4.289, "b": 18.856, "c": 13.31}, "sites": [["Ba", "4a", 0, 0.1169, 0], ["Ba", "4a", 0, 0.1318, 0.3677], ["Gd", "4a", 0, 0.2106, 0.6645], ["In", "4a", 0, 0.4483, 0.2447], ["Se", "4a", 0, 0.049, 0.6316], ["Se", "4a", 0, 0.291, 0.0228], ["Se", "4a", 0, 0.3136, 0.3144], ["Se", "4a", 0, 0.3576, 0.6813], ["Se", "4a", 0, 0.4949, 0.9164]], "relaxed_in": "r²SCAN+rVV10", "starting_structure": "a measured one from the Crystallography Open Database"}, "values": {"sites": {"Ba1": {"Vzz_1e21_V_per_m2": -5.31, "asymmetry": 0.48, "isotope": "137Ba", "quadrupole_coupling_size_MHz": 30.3, "highest_NQR_line_MHz": 15.7}, "Ba2": {"Vzz_1e21_V_per_m2": -3.98, "asymmetry": 0.79, "isotope": "137Ba", "quadrupole_coupling_size_MHz": 22.7, "highest_NQR_line_MHz": 12.5}, "Gd": {"Vzz_1e21_V_per_m2": 3.42, "asymmetry": 0.76, "isotope": "155Gd", "quadrupole_coupling_size_MHz": 105, "highest_NQR_line_MHz": 57.4}, "In": {"Vzz_1e21_V_per_m2": 9.84, "asymmetry": 0.86, "Vzz_axis": "towards a neighbouring Se", "isotope": "115In", "quadrupole_coupling_size_MHz": 184, "highest_NQR_line_MHz": 28.7}, "Se1": {"Vzz_1e21_V_per_m2": -20.8, "asymmetry": 0.85}, "Se2": {"Vzz_1e21_V_per_m2": 2.27, "asymmetry": 0.77}, "Se3": {"Vzz_1e21_V_per_m2": 13.5, "asymmetry": 0.29}, "Se4": {"Vzz_1e21_V_per_m2": 2.91, "asymmetry": 0.11}, "Se5": {"Vzz_1e21_V_per_m2": 27.1, "asymmetry": 0.0}}}, "ground_state": {"method": "r²SCAN+rVV10", "program": "dft", "energy_above_hull_meV_per_atom": 0, "magnetic_order": "antiferromagnetic"}, "notes_on_the_results": {"notes": ["By Löwdin's projections, In's p orbital along the axis of Vzz holds 0.51 electrons, and the two across it 0.56 each on average. These counts move charge from anions to cations, so they compare only between sites with like neighbours, and to about 0.03 electron. In our tests an imbalance of under 0.2 electron followed the gradient poorly.", "Where the asymmetry is near 1, Vzz's sign and axis say little."]}, "run_times": {"this_property": ["r²SCAN+rVV10 single point with electric field gradients (36 atoms, 40 k-points, spin-polarised): 5.1 min on 16 vCPUs (AMD EPYC).", "r²SCAN+rVV10 single point (36 atoms, 40 k-points, spin-polarised): 5.1 min on 16 vCPUs (AMD EPYC).", "Together these used 2.7 vCPU-hours."]}}